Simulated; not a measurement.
{"formula": "MgPd6Te", "space_group": "P4/mmm", "property": "orbital make-up of the electronic states", "method": {"name": "r²SCAN, with Löwdin's projections of the states", "program": "our DFT code", "known_error": "In our tests on 61 crystals, our DFT code and VASP agreed within 0.05 eV on a centre and 1 point on a share nine times in ten, but another choice of orbitals often changes a share by 10 to 60% of itself, and typically moves a centre by 0.1 eV, or by 0.3 for an early metal's d and 0.7 for a metal's p."}, "notes": ["Our DFT code projects the states on free atoms' orbitals, made orthogonal by Löwdin's method, and our own script averages over energy, so counts and shares are approximate.", "A shell's centre is the mean energy of the middle 80% of its filled states, over all its element's atoms, and its marks are the means around their 10% and 90% points. Its count includes its share of the bonds, so a formally empty shell has one too.", "Energies are from the Fermi level, and states are counted down to −12 eV, or −17 for Te 5s and Te 5p. A shell may have gaps between its marks, so its centre is a mean and needn't be a level. Weight in a distant band can pull a mark far out, and the centre too.", "Densities of states are of both spins, and are converged to about 5%, except beside narrow peaks and in dips. Those at the Fermi level are averaged over about 0.1 eV, so beside a steep edge they take in its tail.", "The rest of the states lies in shells that aren't named, such as most elements' outer s, or in no orbital, as between the atoms. Most metals' empty p shells aren't projected on, so their neighbours' counts and shares take in part of that weight.", "These states are calculated without spin–orbit coupling, which would split Te 5p."], "structure": {"cell": {"a": 5.62, "c": 4.01}, "sites": [["Mg", "1a", 0, 0, 0], ["Pd", "2f", 0, 0.5, 0], ["Pd", "4k", 0.2457, 0.2457, 0.5], ["Te", "1c", 0.5, 0.5, 0]], "relaxed_in": "r²SCAN", "starting_structure": "a calculated one from the Alexandria database"}, "values": {"filled_shells": {"Pd 4d": {"electrons_per_atom": 9.4, "centre_eV": -2.67, "lower_mark_eV": -4.5, "upper_mark_eV": -0.9}, "Te 5s": {"electrons_per_atom": 1.8, "centre_eV": -12.44, "lower_mark_eV": -13.5, "upper_mark_eV": -2.8}, "Te 5p": {"electrons_per_atom": 3.7, "centre_eV": -5.6, "lower_mark_eV": -6.9, "upper_mark_eV": -1.7}}, "states_at_the_fermi_level_per_eV_per_atom": 0.54, "mean_states_per_eV_per_atom_in_ranges_from_the_fermi_level": {"−1.5 to 0 eV": 1.16, "−0.3 to 0 eV": 0.66, "0 to 0.3 eV": 0.45, "0 to 1.5 eV": 0.35}, "shares_at_the_fermi_level_percent": {"Pd 4d": 73, "Te 5p": 15, "the rest": 12}, "states_at_the_fermi_level_per_eV_per_atom_of_its_element": {"Pd 4d": 0.53, "Te 5s": 0.015, "Te 5p": 0.65}}, "ground_state": {"method": "r²SCAN", "program": "our DFT code", "energy_above_hull_meV_per_atom": 61, "magnetic_order": "none"}, "notes_on_the_results": {"notes": ["Within 1.5 eV of the Fermi level the density of states, per eV and atom and averaged over about 0.1 eV, is highest (2.17) at −1.45 eV. Within 1.5 eV of the Fermi level it is lowest (0.22) at +1.30 eV."]}, "run_times": {"this_property": ["Our DFT code, r²SCAN single point with density of states (8 atoms, 441 k-points, 2,304-point k-mesh for the density of states): 17 s on 16 vCPUs (AMD EPYC)."]}}